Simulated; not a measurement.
{"material": "amorphous SiO₂/largely crystalline HfO₂ with an oxide layer of 50% Lu and 50% V", "family": "dipole layers between amorphous silica and largely crystalline hafnia", "design": {"dopant": "V", "codopant": "Lu", "share": 50}, "added_cations_1e14_per_cm2": {"Lu": 3.63, "V": 3.63}, "method": "Learned potentials made this structure. NEP89 quenched the two films, and PET-MAD relaxed them, and then, with every mass set to 25 u, melted the middle of the stack at 5000 K, held it at 3200 K for 4.5 ps, cooled it to 1400 K in 9 ps and then to 100 K, and relaxed it. r²SCAN at 500 eV (PAW, Γ point, dipole correction) then relaxed it for up to 12 steps, towards 0.12 eV/Å. Atoms tagged 0 stayed where the potentials put them, and those tagged 2 moved as one body. The undoped stacks' and crystalline oxides' values were calculated beforehand in the DFT code, with the same PAW files. A threshold shift is the vacuum step of a blank, which is the same stack with a layer of HfO₂, less this stack's.", "check_against_measurements": "This method missed its check: for six elements, differences between mean shifts were 0.32 V off, where 0.25 was allowed and predicting no change gives 0.44. That supports a large change's direction, and not its size. The other quantities are unchecked. No measured shift was compared for Lu. No measured shift was compared for V.", "limits": "There is no silicon channel, gate metal or fixed charge, and the layer was put at the interface by hand. The potentials have no explicit long-range electrostatics. PET-MAD's energies favour large dipoles more than r²SCAN's do, so it probably exaggerates differences between layers. The slab's free faces can set its gap. The melt's height is fixed by an assumed volume for each oxide, which the added thickness mostly repeats.", "note": "This is one small glass. Its step scatters from glass to glass by 0.6 to 1.2 V, depending on the layer, so only the mean of many is a prediction. A state's shares are as the DFT code divides it among the atoms, and another division would give other shares.", "zero_of_the_shifts": "The blank only adds HfO₂ to HfO₂, which should shift nothing, yet its vacuum step lies 0.26 ± 0.05 V from that of the stack with no layer, for an unknown cause. So the zero of these shifts is unsure by about that much, and those from the blank were mostly more negative than the measured ones. This layer's mean shift is negative from the blank and positive from the stack with no layer, so the calculation doesn't show which way it moves a threshold.", "threshold_shift_of_all_cells_V": {"mean": -0.132, "standard_error": 0.076, "cells": 128, "mean_from_the_stack_with_no_layer": 0.132}, "r2SCAN": {"vacuum_step_hafnia_less_silica_eV": -1.94, "slab_gap_eV": 1.808, "highest_filled_state_shares": {"Si": 0.03, "O": 0.85, "Hf": 0.0, "V": 0.0, "Lu": 0.12}, "lowest_empty_state_shares": {"Si": 0.0, "O": 0.27, "Hf": 0.03, "V": 0.7, "Lu": 0.0}, "threshold_shift_V": 0.108, "largest_force_left_eV_per_angstrom": 0.107, "dopants": {"Lu": {"effective_coordination_number": 4.36, "oxygen_bond_angstrom": 2.168, "share_of_its_oxygens_on_Si": 0.67, "share_of_its_oxygens_on_Hf": 0.33}, "V": {"effective_coordination_number": 4.24, "oxygen_bond_angstrom": 1.761, "share_of_its_oxygens_on_Si": 0.06, "share_of_its_oxygens_on_Hf": 0.65}}, "Si_O_Si_bridges": 40, "oxygens_on_one_Si": 16, "O_O_bonds": 0}, "structure_from_the_learned_potentials": {"cell_angstrom": [10.5, 10.5, 30.0], "elements": "Si O O O O Si O Si O O O O O O O O Si O O O O Si Si O Si Si Si Si O O O O O O O O O Si O O O Si Si O O O Si O Si Si Si Si O O Si O O O O O O O Si Si O O Si Si O Si O O Hf O O O Hf O O Hf O Hf Hf Hf O O O Hf Hf Hf O O O O O O O O O O O Hf O Hf Hf O O O Hf Hf O Hf O Hf O O O O O Hf Hf O O O O O Hf O O O O Hf Hf O Hf O O O O O O O Hf Hf O O O O O V O Lu O V Lu V O O O Lu Lu O O O O O O V", "tags": "111110011001101000000000011101110111111111001001100110110110101100000001212111111121211212121212122122221121111111212222212221112212211122221222111111111111111111111111", "positions_angstrom": [[1.482, 9.644, 11.678], [5.707, 2.939, 10.42], [8.885, 1.333, 11.668], [0.561, 8.27, 11.714], [3.155, 2.682, 10.953], [8.188, 0.898, 7.025], [1.486, 5.811, 5.377], [4.561, 1.977, 11.072], [8.745, 7.315, 12.891], [5.612, 6.841, 7.373], [10.018, 4.666, 8.636], [8.233, 3.369, 10.146], [8.008, 0.738, 18.995], [2.063, 1.444, 7.996], [8.429, 8.992, 10.828], [3.98, 1.221, 6.048], [5.26, 0.381, 6.619], [0.76, 6.857, 7.692], [5.217, 0.581, 8.219], [10.128, 4.132, 6.129], [8.543, 2.496, 7.352], [6.962, 6.324, 8.172], [1.515, 7.2, 6.286], [6.756, 0.891, 6.213], [4.861, 9.972, 9.327], [10.457, 7.34, 12.904], [9.46, 2.473, 10.686], [5.282, 2.35, 14.156], [9.312, 0.175, 6.051], [9.607, 1.548, 14.207], [6.388, 8.769, 12.8], [0.254, 5.747, 12.566], [3.102, 7.544, 6.499], [0.652, 0.256, 12.548], [5.028, 1.674, 12.666], [4.388, 0.429, 10.55], [6.198, 9.319, 9.892], [8.161, 5.368, 17.656], [1.548, 10.278, 10.159], [10.415, 1.774, 9.55], [6.554, 5.377, 9.455], [2.897, 4.507, 13.994], [1.259, 4.335, 6.09], [4.125, 8.691, 8.634], [1.65, 5.726, 9.885], [7.865, 5.227, 7.306], [2.407, 1.551, 6.366], [8.752, 9.808, 13.293], [7.932, 8.724, 12.398], [0.943, 5.465, 8.513], [9.067, 4.085, 7.385], [7.698, 9.145, 9.377], [5.088, 1.001, 15.05], [0.387, 9.993, 7.916], [9.631, 0.592, 12.923], [0.638, 7.718, 14.29], [1.448, 0.438, 5.67], [6.861, 4.792, 11.988], [3.324, 5.234, 12.665], [7.754, 7.709, 8.604], [10.4, 3.432, 11.696], [8.077, 10.421, 8.371], [6.813, 4.147, 10.518], [10.448, 4.262, 13.15], [0.643, 8.482, 5.733], [5.111, 9.277, 6.294], [0.287, 9.986, 6.292], [4.492, 8.036, 7.177], [2.027, 2.975, 5.632], [0.948, 0.635, 8.917], [1.867, 4.512, 7.593], [9.186, 4.269, 14.158], [8.484, 9.692, 23.085], [5.97, 6.141, 15.54], [4.603, 9.686, 24.571], [4.239, 4.934, 18.668], [9.712, 0.816, 20.438], [3.506, 6.928, 17.211], [9.296, 7.851, 18.982], [0.015, 7.942, 20.631], [2.919, 10.212, 15.273], [7.294, 7.274, 20.114], [0.649, 0.931, 24.182], [2.5, 6.196, 19.151], [7.369, 0.944, 22.802], [4.924, 2.846, 17.024], [8.834, 6.346, 21.004], [5.901, 0.938, 24.196], [3.736, 0.82, 16.685], [3.241, 6.177, 23.091], [3.36, 10.041, 20.593], [1.794, 9.679, 24.609], [2.97, 1.357, 18.837], [4.603, 6.18, 24.573], [0.757, 5.972, 20.259], [1.796, 6.176, 24.61], [5.691, 8.732, 16.796], [7.049, 6.192, 24.623], [1.798, 2.677, 24.609], [0.769, 9.852, 20.769], [4.653, 4.436, 22.608], [0.652, 7.929, 24.186], [4.65, 0.934, 22.61], [0.65, 4.429, 24.185], [8.635, 2.568, 15.518], [0.556, 2.794, 19.992], [4.606, 2.688, 24.564], [1.425, 3.754, 13.659], [9.937, 4.345, 20.507], [4.864, 4.542, 20.543], [2.472, 2.425, 16.548], [4.407, 1.291, 20.258], [4.054, 3.415, 14.481], [1.066, 2.473, 18.062], [9.896, 0.943, 22.598], [3.536, 2.848, 20.991], [9.901, 7.937, 22.602], [4.654, 7.928, 22.613], [9.854, 9.692, 24.556], [5.9, 4.439, 24.198], [8.487, 6.192, 23.091], [9.072, 4.669, 18.774], [7.372, 7.94, 22.805], [7.049, 2.69, 24.618], [7.046, 9.69, 24.615], [6.109, 6.015, 20.88], [3.458, 4.257, 16.869], [7.459, 1.37, 16.59], [2.123, 0.929, 22.794], [9.855, 6.187, 24.564], [8.751, 2.638, 20.991], [8.485, 2.693, 23.087], [3.239, 9.68, 23.092], [1.82, 4.501, 18.072], [6.589, 2.541, 17.937], [6.62, 9.063, 19.338], [9.898, 4.44, 22.602], [2.127, 7.927, 22.801], [7.371, 4.446, 22.807], [2.123, 4.428, 22.796], [2.741, 9.663, 17.753], [9.857, 2.688, 24.558], [5.902, 7.936, 24.2], [3.239, 2.68, 23.087], [0.332, 8.458, 16.909], [8.971, 6.36, 16.609], [3.369, 5.959, 20.887], [5.88, 2.778, 19.856], [2.7, 5.338, 15.35], [9.321, 7.998, 17.265], [2.914, 9.408, 12.338], [2.073, 4.357, 11.272], [10.043, 2.679, 16.878], [7.015, 10.132, 18.12], [2.118, 8.293, 15.639], [2.066, 10.007, 19.317], [4.15, 7.961, 14.773], [0.536, 0.54, 18.729], [5.466, 0.625, 18.216], [4.557, 9.767, 13.513], [7.208, 5.266, 13.908], [7.526, 4.083, 16.867], [8.782, 9.538, 20.97], [1.756, 8.12, 19.404], [8.201, 9.278, 17.004], [7.084, 6.331, 18.38], [6.7, 3.124, 14.37], [4.949, 7.383, 16.173]]}, "structure_after_r2SCAN": {"cell_angstrom": [10.5, 10.5, 30.0], "elements": "Si O O O O Si O Si O O O O O O O O Si O O O O Si Si O Si Si Si Si O O O O O O O O O Si O O O Si Si O O O Si O Si Si Si Si O O Si O O O O O O O Si Si O O Si Si O Si O O Hf O O O Hf O O Hf O Hf Hf Hf O O O Hf Hf Hf O O O O O O O O O O O Hf O Hf Hf O O O Hf Hf O Hf O Hf O O O O O Hf Hf O O O O O Hf O O O O Hf Hf O Hf O O O O O O O Hf Hf O O O O O V O Lu O V Lu V O O O Lu Lu O O O O O O V", "tags": "111110011001101000000000011101110111111111001001100110110110101100000001212111111121211212121212122122221121111111212222212221112212211122221222111111111111111111111111", "positions_angstrom": [[1.532, 9.62, 11.617], [5.733, 2.945, 10.327], [8.929, 1.354, 11.666], [0.582, 8.272, 11.635], [3.18, 2.65, 10.889], [8.188, 0.898, 7.025], [1.486, 5.811, 5.377], [4.605, 1.993, 11.011], [8.815, 7.303, 12.846], [5.612, 6.841, 7.373], [10.018, 4.666, 8.636], [8.26, 3.369, 10.125], [8.216, 0.709, 18.858], [2.063, 1.444, 7.996], [8.468, 9.009, 10.796], [3.98, 1.221, 6.048], [5.26, 0.381, 6.619], [0.76, 6.857, 7.692], [5.217, 0.581, 8.219], [10.128, 4.132, 6.129], [8.543, 2.496, 7.352], [6.962, 6.324, 8.172], [1.515, 7.2, 6.286], [6.756, 0.891, 6.213], [4.861, 9.972, 9.327], [10.527, 7.339, 12.833], [9.49, 2.483, 10.664], [5.429, 2.393, 14.07], [9.312, 0.175, 6.051], [9.749, 1.54, 14.157], [6.472, 8.748, 12.772], [0.346, 5.759, 12.492], [3.102, 7.544, 6.499], [0.724, 0.242, 12.491], [5.119, 1.749, 12.586], [4.435, 0.417, 10.579], [6.206, 9.316, 9.881], [8.317, 5.385, 17.529], [1.601, 10.277, 10.122], [10.417, 1.768, 9.529], [6.553, 5.383, 9.45], [3.034, 4.535, 13.898], [1.259, 4.335, 6.09], [4.125, 8.691, 8.634], [1.654, 5.767, 9.874], [7.865, 5.227, 7.306], [2.407, 1.551, 6.366], [8.829, 9.803, 13.259], [8.008, 8.725, 12.358], [0.943, 5.465, 8.513], [9.067, 4.085, 7.385], [7.705, 9.146, 9.36], [5.26, 1.026, 14.937], [0.387, 9.993, 7.916], [9.711, 0.584, 12.877], [0.708, 7.73, 14.213], [1.448, 0.438, 5.67], [6.899, 4.774, 11.946], [3.478, 5.24, 12.566], [7.754, 7.709, 8.604], [10.466, 3.439, 11.64], [8.077, 10.421, 8.371], [6.84, 4.141, 10.474], [10.56, 4.276, 13.076], [0.643, 8.482, 5.733], [5.111, 9.277, 6.294], [0.287, 9.986, 6.292], [4.492, 8.036, 7.177], [2.027, 2.975, 5.632], [0.948, 0.635, 8.917], [1.867, 4.512, 7.593], [9.31, 4.294, 14.092], [8.747, 9.667, 22.923], [6.106, 6.173, 15.482], [4.866, 9.66, 24.409], [4.443, 4.928, 18.504], [9.931, 0.81, 20.262], [3.674, 6.967, 17.101], [9.501, 7.836, 18.828], [0.248, 7.924, 20.461], [3.098, 10.241, 15.119], [7.503, 7.284, 20.004], [0.912, 0.906, 24.02], [2.712, 6.181, 19.002], [7.632, 0.918, 22.64], [5.107, 2.815, 16.908], [9.06, 6.336, 20.847], [6.163, 0.913, 24.033], [3.939, 0.801, 16.56], [3.504, 6.151, 22.929], [3.582, 10.015, 20.441], [2.057, 9.653, 24.447], [3.169, 1.322, 18.716], [4.866, 6.155, 24.41], [0.966, 5.946, 20.087], [2.058, 6.15, 24.447], [5.793, 8.826, 16.68], [7.311, 6.167, 24.461], [2.061, 2.652, 24.446], [0.998, 9.844, 20.595], [4.916, 4.411, 22.445], [0.914, 7.904, 24.024], [4.912, 0.908, 22.448], [0.913, 4.403, 24.023], [8.773, 2.596, 15.419], [0.758, 2.787, 19.83], [4.869, 2.663, 24.402], [1.556, 3.788, 13.561], [10.134, 4.336, 20.343], [5.08, 4.522, 20.382], [2.665, 2.392, 16.418], [4.628, 1.256, 20.108], [4.198, 3.458, 14.424], [1.247, 2.48, 17.89], [10.159, 0.918, 22.436], [3.765, 2.823, 20.839], [10.163, 7.912, 22.44], [4.916, 7.903, 22.451], [10.116, 9.667, 24.394], [6.163, 4.413, 24.035], [8.749, 6.167, 22.928], [9.205, 4.657, 18.649], [7.634, 7.915, 22.643], [7.312, 2.664, 24.455], [7.309, 9.664, 24.452], [6.352, 5.973, 20.73], [3.657, 4.235, 16.72], [7.618, 1.373, 16.48], [2.385, 0.903, 22.632], [10.118, 6.161, 24.402], [8.976, 2.614, 20.834], [8.747, 2.668, 22.924], [3.502, 9.654, 22.93], [2.025, 4.475, 17.929], [6.776, 2.551, 17.816], [6.798, 9.061, 19.209], [10.161, 4.415, 22.439], [2.39, 7.902, 22.639], [7.634, 4.42, 22.644], [2.386, 4.403, 22.634], [2.898, 9.647, 17.574], [10.12, 2.663, 24.396], [6.165, 7.91, 24.038], [3.502, 2.655, 22.925], [0.49, 8.498, 16.778], [9.166, 6.348, 16.486], [3.593, 5.931, 20.738], [6.095, 2.768, 19.729], [2.828, 5.363, 15.253], [9.492, 7.998, 17.117], [2.951, 9.336, 12.279], [2.168, 4.375, 11.209], [10.186, 2.717, 16.775], [7.193, 10.125, 17.987], [2.26, 8.33, 15.492], [2.278, 10.011, 19.159], [4.278, 7.96, 14.648], [0.739, 0.532, 18.56], [5.653, 0.624, 18.122], [4.637, 9.797, 13.382], [7.35, 5.34, 13.816], [7.663, 4.113, 16.74], [9.013, 9.515, 20.808], [1.991, 8.104, 19.272], [8.336, 9.252, 16.856], [7.272, 6.38, 18.249], [6.841, 3.161, 14.291], [5.088, 7.44, 16.064]]}, "run_times": ["melt and quench of 2 cells with the learned potential PET-MAD, 64 runs (168 atoms): 2,407 to 5,410 s each on 4 vCPUs (AMD EPYC, Intel Xeon).", "r²SCAN relaxation, 128 runs (168 atoms): 108 to 1,601 s each on 16 vCPUs (AMD EPYC, Intel Xeon).", "HSE06 single point, 4 runs (168 atoms): 664 to 1,218 s each on 16 vCPUs (AMD EPYC, Intel Xeon)."]}